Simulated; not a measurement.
{"series": "AlN with n Zn on cation sites and n Hf on cation sites, in a cell of 48 formula units, as a film at +1% strain", "what_changes": "the number n", "about": "These values are gathered from the members' own records, and the series may have further members that aren't given here. A pair of members is compared in the methods that have both. The methods disagree on it if two put it in opposite orders, each by more than any stated margin, and it's otherwise too close to tell if one is within that margin. Signs are counted likewise. A percentage is null where the mean size is within the margin. Agreement between methods doesn't show that they're right.", "quantities": [{"quantity": "the wurtzite phase's gap, in eV", "methods_and_checks": ["DFT, from structures that the learned potential PET-MAD proposed. Each semilocal functional has its own relaxations, and any other method is a single point on those of r²SCAN+rVV10. A film is a bulk cell, strained from its own composition's stress-free wurtzite phase. The gap counts a defect's level. The nearest checks against measurements follow. The HSE06 gap, against AlScN, AlBN, AlYN and ZnMgO films: 12% off on 13 values (mark 10%); the changes are 39% off; 7 of 8 go the right way. This missed our marks."], "members": [{"member": "n = 0 (Al48N48)", "r²SCAN+rVV10": 4.68, "r²SCAN": 4.69, "PBEsol": 3.91, "LDA": 4.21, "HSE06": 5.41, "G₀W₀@r²SCAN": 6.19}, {"member": "n = 4 (Al40Zn4Hf4N48)", "r²SCAN+rVV10": 2.9, "r²SCAN": 2.93, "PBEsol": 2.49, "LDA": 2.47, "HSE06": 3.72}, {"member": "n = 8 (Al32Zn8Hf8N48)", "r²SCAN+rVV10": 2.46, "r²SCAN": 2.49, "PBEsol": 2.07, "LDA": 2.02, "HSE06": 3.28}], "agreement": {"margin": 0.03, "all methods": {"on_each_member's_sign": {"agree": 3, "disagree": 0}, "on_each_pair's_order": {"agree": 3, "disagree": 0}}, "r²SCAN against r²SCAN+rVV10": {"on_each_member's_sign": {"agree": 3, "disagree": 0}, "on_each_pair's_order": {"agree": 3, "disagree": 0}, "mean_difference": 0.0233, "mean_absolute_difference_as_percent_of_the_mean_size": 0.7, "mean_absolute_difference_in_changes_between_members_as_percent_of_their_mean_size": 0.9}, "PBEsol against r²SCAN+rVV10": {"on_each_member's_sign": {"agree": 3, "disagree": 0}, "on_each_pair's_order": {"agree": 3, "disagree": 0}, "mean_difference": -0.523, "mean_absolute_difference_as_percent_of_the_mean_size": 15.6, "mean_absolute_difference_in_changes_between_members_as_percent_of_their_mean_size": 17.1}, "LDA against r²SCAN+rVV10": {"on_each_member's_sign": {"agree": 3, "disagree": 0}, "on_each_pair's_order": {"agree": 3, "disagree": 0}, "mean_difference": -0.447, "mean_absolute_difference_as_percent_of_the_mean_size": 13.3, "mean_absolute_difference_in_changes_between_members_as_percent_of_their_mean_size": 1.8}, "HSE06 against r²SCAN+rVV10": {"on_each_member's_sign": {"agree": 3, "disagree": 0}, "on_each_pair's_order": {"agree": 3, "disagree": 0}, "mean_difference": 0.79, "mean_absolute_difference_as_percent_of_the_mean_size": 23.6, "mean_absolute_difference_in_changes_between_members_as_percent_of_their_mean_size": 4.1}}}, {"quantity": "the barrier to uniform reversal by the layered hexagonal structure, in meV per formula unit", "methods_and_checks": ["DFT, from structures that the learned potential PET-MAD proposed. Each semilocal functional has its own relaxations, and any other method is a single point on those of r²SCAN+rVV10. A film is a bulk cell, strained from its own composition's stress-free wurtzite phase. A barrier is its top over the starting state, so it leaves out the larger climb from any lower structure on the way. Barriers have no measured values. The nearest checks against measurements follow, for r²SCAN+rVV10. The steepest slope of a uniform reversal's energy against its polarisation, in stress-free cells, against alloy films' coercive fields: 4.0 times as large on 9 values (mark 50%). This missed our marks. In clamped AlScN it's 6 times. Films switch by nuclei and moving walls. That slope's relative changes, against those of coercive fields: the changes are 39% off; 12 of 14 go the right way. This met our marks."], "members": [{"member": "n = 0 (Al48N48)", "r²SCAN+rVV10": 356.3, "r²SCAN": 363.1, "PBEsol": 321.0, "LDA": 325.9, "HSE06": 353.6, "RPA@r²SCAN": 359.3}, {"member": "n = 4 (Al40Zn4Hf4N48)", "r²SCAN+rVV10": 291.4, "r²SCAN": 297.5, "PBEsol": 258.1, "LDA": 262.5, "HSE06": 292.7}, {"member": "n = 8 (Al32Zn8Hf8N48)", "r²SCAN+rVV10": 255.6, "r²SCAN": 262.4, "PBEsol": 224.6, "LDA": 227.7, "HSE06": 261.7}], "agreement": {"margin": 2.0, "all methods": {"on_each_member's_sign": {"agree": 3, "disagree": 0}, "on_each_pair's_order": {"agree": 3, "disagree": 0}}, "r²SCAN against r²SCAN+rVV10": {"on_each_member's_sign": {"agree": 3, "disagree": 0}, "on_each_pair's_order": {"agree": 3, "disagree": 0}, "mean_difference": 6.57, "mean_absolute_difference_as_percent_of_the_mean_size": 2.2, "mean_absolute_difference_in_changes_between_members_as_percent_of_their_mean_size": 0.7}, "PBEsol against r²SCAN+rVV10": {"on_each_member's_sign": {"agree": 3, "disagree": 0}, "on_each_pair's_order": {"agree": 3, "disagree": 0}, "mean_difference": -33.2, "mean_absolute_difference_as_percent_of_the_mean_size": 11.0, "mean_absolute_difference_in_changes_between_members_as_percent_of_their_mean_size": 4.3}, "LDA against r²SCAN+rVV10": {"on_each_member's_sign": {"agree": 3, "disagree": 0}, "on_each_pair's_order": {"agree": 3, "disagree": 0}, "mean_difference": -29.1, "mean_absolute_difference_as_percent_of_the_mean_size": 9.7, "mean_absolute_difference_in_changes_between_members_as_percent_of_their_mean_size": 2.5}, "HSE06 against r²SCAN+rVV10": {"on_each_member's_sign": {"agree": 3, "disagree": 0}, "on_each_pair's_order": {"agree": 3, "disagree": 0}, "mean_difference": 1.57, "mean_absolute_difference_as_percent_of_the_mean_size": 1.1, "mean_absolute_difference_in_changes_between_members_as_percent_of_their_mean_size": 8.7}}}, {"quantity": "the barrier on the lowest free path found, in meV per formula unit", "methods_and_checks": ["DFT, from structures that the learned potential PET-MAD proposed. Each semilocal functional has its own relaxations, and any other method is a single point on those of r²SCAN+rVV10. A film is a bulk cell, strained from its own composition's stress-free wurtzite phase. A barrier is its top over the starting state, so it leaves out the larger climb from any lower structure on the way. On a free path the rows of atoms needn't reverse in step, so its barrier depends on the cell's size. The main method is r²SCAN+rVV10. The other methods have only the saddle that is highest in the main one. Barriers have no measured values. The nearest checks against measurements follow, for r²SCAN+rVV10. The steepest slope of a uniform reversal's energy against its polarisation, in stress-free cells, against alloy films' coercive fields: 4.0 times as large on 9 values (mark 50%). This missed our marks. In clamped AlScN it's 6 times. Films switch by nuclei and moving walls. That slope's relative changes, against those of coercive fields: the changes are 39% off; 12 of 14 go the right way. This met our marks."], "members": [{"member": "n = 0 (Al48N48)", "r²SCAN+rVV10": 91.8, "r²SCAN": 88.4, "PBEsol": 89.2, "LDA": 92.5, "HSE06": 89.1}, {"member": "n = 4 (Al40Zn4Hf4N48)", "r²SCAN+rVV10": 77.6, "r²SCAN": 75.2, "PBEsol": 74.9, "LDA": 77.5, "HSE06": 75.3}, {"member": "n = 8 (Al32Zn8Hf8N48)", "r²SCAN+rVV10": 70.5, "r²SCAN": 69.0, "PBEsol": 65.9, "LDA": 67.3, "HSE06": 69.0}], "agreement": {"margin": 2.0, "all methods": {"on_each_member's_sign": {"agree": 3, "disagree": 0}, "on_each_pair's_order": {"agree": 3, "disagree": 0}}, "r²SCAN against r²SCAN+rVV10": {"on_each_member's_sign": {"agree": 3, "disagree": 0}, "on_each_pair's_order": {"agree": 3, "disagree": 0}, "mean_difference": -2.43, "mean_absolute_difference_as_percent_of_the_mean_size": 3.0, "mean_absolute_difference_in_changes_between_members_as_percent_of_their_mean_size": 8.9}, "PBEsol against r²SCAN+rVV10": {"on_each_member's_sign": {"agree": 3, "disagree": 0}, "on_each_pair's_order": {"agree": 3, "disagree": 0}, "mean_difference": -3.3, "mean_absolute_difference_as_percent_of_the_mean_size": 4.1, "mean_absolute_difference_in_changes_between_members_as_percent_of_their_mean_size": 9.4}, "LDA against r²SCAN+rVV10": {"on_each_member's_sign": {"agree": 3, "disagree": 0}, "on_each_pair's_order": {"agree": 3, "disagree": 0}, "mean_difference": -0.867, "mean_absolute_difference_as_percent_of_the_mean_size": 1.7, "mean_absolute_difference_in_changes_between_members_as_percent_of_their_mean_size": 18.3}, "HSE06 against r²SCAN+rVV10": {"on_each_member's_sign": {"agree": 3, "disagree": 0}, "on_each_pair's_order": {"agree": 3, "disagree": 0}, "mean_difference": -2.17, "mean_absolute_difference_as_percent_of_the_mean_size": 2.7, "mean_absolute_difference_in_changes_between_members_as_percent_of_their_mean_size": 5.6}}}, {"quantity": "the polarisation that reverses by the layered hexagonal structure, in μC/cm²", "methods_and_checks": ["DFT, from structures that the learned potential PET-MAD proposed. Each semilocal functional has its own relaxations, and any other method is a single point on those of r²SCAN+rVV10. A film is a bulk cell, strained from its own composition's stress-free wurtzite phase. The nearest checks against measurements follow, for r²SCAN+rVV10. The polarisation, against the remanent one of AlScN, AlBN, AlYN, AlGdN, GaScN and ZnMgO films: 7% off on 15 values (mark 10%); the changes are 37% off; 6 of 6 go the right way. This met our marks."], "members": [{"member": "n = 0 (Al48N48)", "r²SCAN+rVV10": 130.3, "r²SCAN": 130.0, "PBEsol": 128.9, "LDA": 131.0}, {"member": "n = 4 (Al40Zn4Hf4N48)", "r²SCAN+rVV10": 120.4, "r²SCAN": 120.4, "PBEsol": 119.1, "LDA": 120.8}, {"member": "n = 8 (Al32Zn8Hf8N48)", "r²SCAN+rVV10": 114.8, "r²SCAN": 115.0, "PBEsol": 113.6, "LDA": 114.9}], "agreement": {"margin": 0.3, "all methods": {"on_each_member's_sign": {"agree": 3, "disagree": 0}, "on_each_pair's_order": {"agree": 3, "disagree": 0}}, "r²SCAN against r²SCAN+rVV10": {"on_each_member's_sign": {"agree": 3, "disagree": 0}, "on_each_pair's_order": {"agree": 3, "disagree": 0}, "mean_difference": -0.0333, "mean_absolute_difference_as_percent_of_the_mean_size": 0.1, "mean_absolute_difference_in_changes_between_members_as_percent_of_their_mean_size": 3.2}, "PBEsol against r²SCAN+rVV10": {"on_each_member's_sign": {"agree": 3, "disagree": 0}, "on_each_pair's_order": {"agree": 3, "disagree": 0}, "mean_difference": -1.3, "mean_absolute_difference_as_percent_of_the_mean_size": 1.1, "mean_absolute_difference_in_changes_between_members_as_percent_of_their_mean_size": 1.3}, "LDA against r²SCAN+rVV10": {"on_each_member's_sign": {"agree": 3, "disagree": 0}, "on_each_pair's_order": {"agree": 3, "disagree": 0}, "mean_difference": 0.4, "mean_absolute_difference_as_percent_of_the_mean_size": 0.3, "mean_absolute_difference_in_changes_between_members_as_percent_of_their_mean_size": 3.9}}}]}